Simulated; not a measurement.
{"material": "amorphous SiO₂/largely crystalline HfO₂ with an oxide layer of Tl, at 10.9×10¹⁴ cations/cm²", "family": "thinner and thicker dipole layers between amorphous silica and largely crystalline hafnia", "design": {"dopant": "Tl", "codopant": null, "share": 50, "cations": 12}, "added_cations_1e14_per_cm2": {"Tl": 10.88}, "method": "Learned potentials made this structure. NEP89 quenched the two films, and PET-MAD relaxed them, and then, with every mass set to 25 u, melted the middle of the stack at 5000 K, held it at 3200 K for 4.5 ps, cooled it to 1400 K in 9 ps and then to 100 K, and relaxed it. r²SCAN at 500 eV (PAW, Γ point, dipole correction) then relaxed it for up to 12 steps, towards 0.12 eV/Å. Atoms tagged 0 stayed where the potentials put them, and those tagged 2 moved as one body. The undoped stacks' and crystalline oxides' values were calculated beforehand in the DFT code, with the same PAW files. A threshold shift is the vacuum step of a blank, which is the same stack with a layer of HfO₂, less this stack's. The blank's layer has as many cations as this one. What HSE06 adds to the blank is taken from a blank with eight. No cell was tested for whether bonds still join the silica to the hafnia.", "check_against_measurements": "At this dose the method failed its check. With La, Al and Y, mean shifts from the blank were 0.37 V off, where predicting no shift gives 0.29, though the three came out in the measured order. From the stack with no layer, which wasn't the check's zero, they were 0.20 V off. The measured values were interpolated or scaled from other doses, and the other elements and quantities are unchecked at this one. No measured shift was compared for Tl.", "limits": "There is no silicon channel, gate metal or fixed charge, and the layer was put at the interface by hand. The potentials have no explicit long-range electrostatics. PET-MAD's energies favour large dipoles more than r²SCAN's do, so it probably exaggerates differences between layers. The slab's free faces can set its gap. The melt's height is fixed by an assumed volume for each oxide, which the added thickness mostly repeats.", "note": "This is one small glass. Its step scatters from glass to glass by 0.6 to 1.2 V, depending on the layer, so only the mean of many is a prediction. A state's shares are as the DFT code divides it among the atoms, and another division would give other shares.", "zero_of_the_shifts": "The blank only adds HfO₂ to HfO₂, which should shift nothing, yet its vacuum step lies 0.41 ± 0.05 V from that of the stack with no layer, for an unknown cause. So the zero of these shifts is unsure by about that much, and those from the blank were mostly more negative than the measured ones.", "threshold_shift_of_all_cells_V": {"mean": -1.462, "standard_error": 0.076, "cells": 119, "mean_from_the_stack_with_no_layer": -1.042}, "r2SCAN": {"vacuum_step_hafnia_less_silica_eV": -1.031, "slab_gap_eV": 2.48, "highest_filled_state_shares": {"O": 0.59, "Si": 0.01, "Hf": 0.02, "Tl": 0.38}, "lowest_empty_state_shares": {"O": 0.27, "Si": 0.01, "Hf": 0.06, "Tl": 0.67}, "threshold_shift_V": -0.773, "largest_force_left_eV_per_angstrom": 0.333, "dopants": {"Tl": {"effective_coordination_number": 2.16, "oxygen_bond_angstrom": 2.459, "share_of_its_oxygens_on_Si": 0.71, "share_of_its_oxygens_on_Hf": 0.29}}, "Si_O_Si_bridges": 44, "oxygens_on_one_Si": 8, "O_O_bonds": 0}, "structure_from_the_learned_potentials": {"cell_angstrom": [10.5, 10.5, 30.0], "elements": "O O Si O O O O Si O O O Si O O O Si O Si Si O O O O O O O Si O Si Si O O O Si O O Si O Si O Si O O O O Si O O Si O Si O O O O Si O O Si O O Si Si O O Si Si O Si Si O O O O Hf O O O O O O O O O Hf Hf O Hf Hf O O Hf O Hf O O O Hf O Hf Hf O O O O O O Hf Hf O O O Hf Hf O O Hf O Hf O O Hf O O O Hf O O O O Hf Hf O Hf O O O Hf O O O O Hf Hf O O Tl Tl O Tl Tl Tl O Tl Tl Tl O O Tl Tl Tl Tl", "tags": "100010011000011001001011001001101010111110011001111100111000010011110011221211122212221211122112112121212221221112121211222212211112221121112121111111111111111111", "positions_angstrom": [[6.443, 9.097, 9.724], [10.329, 9.98, 5.292], [3.38, 1.358, 5.995], [6.757, 5.049, 8.188], [0.566, 9.367, 9.903], [6.169, 8.656, 5.491], [4.841, 9.188, 7.674], [2.49, 1.598, 11.508], [2.046, 8.925, 12.036], [3.032, 5.545, 5.066], [8.821, 7.913, 5.368], [7.364, 7.682, 6.035], [7.902, 3.769, 6.22], [8.63, 7.628, 10.064], [2.894, 2.076, 10.041], [0.332, 0.782, 6.11], [10.494, 8.426, 7.4], [4.168, 2.138, 8.968], [10.331, 9.633, 8.489], [9.469, 2.91, 8.216], [8.845, 5.036, 9.488], [4.723, 3.605, 8.816], [6.877, 5.798, 10.802], [5.174, 0.862, 9.389], [10.488, 4.592, 6.512], [1.016, 7.548, 5.101], [9.985, 3.914, 9.42], [3.54, 8.05, 5.729], [9.413, 3.357, 6.655], [5.756, 9.209, 13.916], [9.452, 5.72, 11.902], [0.295, 0.471, 7.713], [2.626, 2.841, 12.515], [10.304, 8.426, 5.77], [5.109, 10.428, 14.788], [1.853, 0.997, 5.674], [0.69, 9.723, 11.474], [3.886, 9.166, 10.152], [1.916, 3.548, 13.817], [7.027, 3.214, 10.322], [9.839, 4.183, 12.331], [9.912, 2.078, 5.788], [6.963, 6.157, 5.731], [4.762, 8.795, 12.642], [0.9, 4.617, 9.005], [3.625, 4.202, 5.833], [1.872, 6.428, 7.232], [1.06, 0.808, 11.604], [7.791, 8.544, 9.029], [3.626, 0.529, 12.033], [7.241, 4.613, 9.654], [9.241, 8.346, 14.689], [3.558, 1.579, 7.602], [3.666, 2.724, 5.143], [3.027, 4.386, 14.625], [5.063, 9.754, 9.169], [1.24, 2.457, 14.814], [4.324, 0.111, 5.528], [2.386, 6.914, 5.748], [5.187, 4.408, 6.2], [7.48, 7.823, 7.634], [8.597, 8.76, 13.287], [4.714, 9.126, 6.072], [2.556, 3.998, 7.056], [9.859, 9.33, 12.333], [8.239, 6.594, 11.248], [3.598, 9.43, 11.718], [0.736, 4.497, 13.163], [6.7, 4.818, 6.577], [1.29, 4.928, 7.468], [7.842, 7.524, 12.526], [8.742, 9.835, 8.781], [6.43, 5.724, 24.869], [1.18, 8.478, 23.109], [2.948, 3.332, 19.66], [1.172, 5.75, 22.917], [1.116, 7.408, 19.189], [9.948, 4.594, 21.21], [6.436, 7.109, 20.955], [4.684, 8.48, 23.097], [4.683, 0.504, 22.912], [6.431, 0.474, 24.865], [8.178, 4.624, 19.28], [2.928, 5.725, 24.863], [9.933, 9.598, 23.406], [8.178, 1.761, 24.502], [8.162, 2.165, 19.17], [8.179, 7.01, 24.499], [1.179, 0.769, 20.791], [1.175, 2.174, 19.182], [2.912, 4.602, 21.23], [4.68, 1.762, 24.496], [4.679, 3.228, 23.106], [4.695, 0.746, 20.775], [6.421, 4.608, 21.234], [9.93, 8.162, 24.934], [2.8, 8.726, 17.348], [8.186, 0.764, 20.794], [6.428, 8.165, 24.921], [4.678, 6.034, 20.754], [4.68, 7.014, 24.49], [8.794, 3.422, 13.253], [6.428, 2.915, 24.93], [6.465, 9.872, 21.166], [1.176, 3.225, 23.106], [9.927, 5.72, 24.869], [8.186, 8.474, 23.108], [9.937, 8.566, 19.739], [9.925, 4.344, 23.399], [9.927, 2.913, 24.926], [4.667, 9.915, 19.255], [8.268, 7.432, 19.233], [8.18, 6.006, 20.776], [2.927, 4.346, 23.399], [2.903, 9.875, 21.186], [2.933, 8.164, 24.92], [2.937, 8.623, 19.534], [9.933, 0.472, 24.878], [9.92, 3.35, 19.626], [2.917, 7.126, 20.962], [2.928, 2.914, 24.926], [2.933, 9.597, 23.395], [8.186, 0.499, 22.921], [4.681, 5.75, 22.913], [9.946, 7.116, 21.125], [1.178, 1.761, 24.498], [2.934, 0.473, 24.863], [1.197, 4.642, 19.233], [4.666, 7.432, 19.171], [6.624, 8.85, 17.441], [6.431, 3.348, 19.673], [6.43, 4.346, 23.4], [8.177, 3.221, 23.106], [1.177, 7.012, 24.498], [9.943, 9.877, 21.281], [2.929, 1.887, 21.045], [8.177, 5.749, 22.917], [1.186, 5.998, 20.786], [4.656, 4.644, 19.261], [8.332, 9.932, 19.264], [1.176, 0.503, 22.917], [9.925, 1.903, 21.022], [6.437, 9.597, 23.395], [6.448, 8.594, 19.515], [4.71, 2.185, 19.246], [7.268, 9.75, 13.457], [0.892, 7.16, 14.088], [8.008, 0.272, 16.921], [10.183, 3.334, 10.933], [2.97, 2.766, 16.426], [3.766, 5.269, 9.982], [9.452, 3.19, 15.478], [6.452, 1.897, 21.062], [5.367, 5.803, 13.37], [1.064, 10.385, 16.826], [4.709, 9.161, 16.611], [5.771, 7.867, 14.828], [1.087, 9.91, 19.266], [2.459, 6.163, 17.195], [5.666, 2.093, 13.196], [7.728, 6.898, 16.246], [8.081, 1.284, 10.903]]}, "structure_after_r2SCAN": {"cell_angstrom": [10.5, 10.5, 30.0], "elements": "O O Si O O O O Si O O O Si O O O Si O Si Si O O O O O O O Si O Si Si O O O Si O O Si O Si O Si O O O O Si O O Si O Si O O O O Si O O Si O O Si Si O O Si Si O Si Si O O O O Hf O O O O O O O O O Hf Hf O Hf Hf O O Hf O Hf O O O Hf O Hf Hf O O O O O O Hf Hf O O O Hf Hf O O Hf O Hf O O Hf O O O Hf O O O O Hf Hf O Hf O O O Hf O O O O Hf Hf O O Tl Tl O Tl Tl Tl O Tl Tl Tl O O Tl Tl Tl Tl", "tags": "100010011000011001001011001001101010111110011001111100111000010011110011221211122212221211122112112121212221221112121211222212211112221121112121111111111111111111", "positions_angstrom": [[6.435, 9.104, 9.717], [10.329, 9.98, 5.292], [3.38, 1.358, 5.995], [6.757, 5.049, 8.188], [0.592, 9.326, 9.876], [6.169, 8.656, 5.491], [4.841, 9.188, 7.674], [2.429, 1.596, 11.483], [2.073, 8.918, 12.037], [3.032, 5.545, 5.066], [8.821, 7.913, 5.368], [7.364, 7.682, 6.035], [7.902, 3.769, 6.22], [8.585, 7.602, 10.061], [2.854, 2.121, 10.028], [0.332, 0.782, 6.11], [10.494, 8.426, 7.4], [4.15, 2.14, 8.979], [10.331, 9.633, 8.489], [9.469, 2.91, 8.216], [8.867, 5.052, 9.446], [4.723, 3.605, 8.816], [6.866, 5.732, 10.794], [5.137, 0.86, 9.392], [10.488, 4.592, 6.512], [1.016, 7.548, 5.101], [9.995, 3.924, 9.41], [3.54, 8.05, 5.729], [9.413, 3.357, 6.655], [5.807, 9.462, 13.893], [9.414, 5.717, 11.88], [0.295, 0.471, 7.713], [2.494, 2.802, 12.524], [10.304, 8.426, 5.77], [5.221, 10.857, 14.416], [1.853, 0.997, 5.674], [0.707, 9.669, 11.458], [3.878, 9.153, 10.145], [1.938, 3.655, 13.814], [7.132, 3.146, 10.211], [9.906, 4.224, 12.317], [9.912, 2.078, 5.788], [6.963, 6.157, 5.731], [4.815, 8.883, 12.625], [0.913, 4.626, 8.997], [3.625, 4.202, 5.833], [1.872, 6.428, 7.232], [1.017, 0.771, 11.556], [7.783, 8.548, 9.036], [3.586, 0.556, 11.972], [7.275, 4.589, 9.636], [9.236, 8.266, 14.658], [3.558, 1.579, 7.602], [3.666, 2.724, 5.143], [3.179, 4.431, 14.479], [5.05, 9.754, 9.178], [1.236, 2.744, 14.953], [4.324, 0.111, 5.528], [2.386, 6.914, 5.748], [5.187, 4.408, 6.2], [7.48, 7.823, 7.634], [8.599, 8.723, 13.268], [4.714, 9.126, 6.072], [2.556, 3.998, 7.056], [9.889, 9.244, 12.305], [8.19, 6.579, 11.255], [3.615, 9.456, 11.718], [0.795, 4.622, 13.115], [6.7, 4.818, 6.577], [1.29, 4.928, 7.468], [7.791, 7.508, 12.518], [8.749, 9.829, 8.79], [6.654, 5.614, 25.2], [1.404, 8.368, 23.439], [3.164, 3.208, 19.977], [1.395, 5.64, 23.248], [1.316, 7.266, 19.549], [10.167, 4.466, 21.558], [6.646, 6.981, 21.263], [4.907, 8.37, 23.428], [4.906, 0.395, 23.243], [6.654, 0.364, 25.195], [8.405, 4.488, 19.629], [3.151, 5.615, 25.194], [10.156, 9.488, 23.737], [8.402, 1.651, 24.832], [8.382, 2.028, 19.51], [8.402, 6.9, 24.83], [1.404, 0.642, 21.122], [1.404, 2.025, 19.514], [3.139, 4.475, 21.561], [4.904, 1.653, 24.826], [4.902, 3.118, 23.437], [4.915, 0.628, 21.114], [6.65, 4.479, 21.577], [10.153, 8.053, 25.264], [3.0, 8.648, 17.772], [8.404, 0.623, 21.109], [6.651, 8.055, 25.252], [4.897, 5.914, 21.068], [4.903, 6.905, 24.821], [8.912, 3.362, 13.198], [6.651, 2.805, 25.261], [6.71, 9.754, 21.494], [1.399, 3.116, 23.437], [10.15, 5.611, 25.2], [8.409, 8.365, 23.439], [10.158, 8.422, 20.083], [10.149, 4.235, 23.73], [10.15, 2.803, 25.257], [4.885, 9.782, 19.662], [8.495, 7.302, 19.577], [8.388, 5.898, 21.095], [3.15, 4.236, 23.73], [3.11, 9.77, 21.542], [3.157, 8.054, 25.251], [3.159, 8.508, 19.837], [10.157, 0.362, 25.209], [10.146, 3.224, 19.985], [3.139, 6.997, 21.29], [3.151, 2.804, 25.257], [3.156, 9.487, 23.726], [8.409, 0.389, 23.252], [4.904, 5.64, 23.244], [10.159, 6.987, 21.486], [1.402, 1.651, 24.829], [3.158, 0.363, 25.194], [1.408, 4.493, 19.585], [4.877, 7.274, 19.484], [6.81, 8.804, 17.77], [6.653, 3.217, 20.01], [6.653, 4.236, 23.731], [8.4, 3.112, 23.437], [1.4, 6.902, 24.828], [10.158, 9.75, 21.63], [3.151, 1.78, 21.374], [8.401, 5.639, 23.248], [1.411, 5.878, 21.095], [4.899, 4.502, 19.603], [8.585, 9.812, 19.593], [1.399, 0.393, 23.248], [10.147, 1.779, 21.367], [6.66, 9.488, 23.726], [6.642, 8.47, 19.756], [4.924, 2.042, 19.564], [7.372, 9.799, 13.385], [0.889, 7.262, 14.344], [8.324, 0.075, 17.253], [10.242, 3.367, 10.913], [3.013, 3.157, 16.538], [3.79, 5.271, 10.051], [9.384, 3.071, 15.462], [6.67, 1.782, 21.402], [5.14, 6.209, 13.537], [1.517, 10.49, 17.266], [4.888, 10.19, 16.981], [5.791, 8.224, 14.922], [1.295, 9.793, 19.625], [3.122, 6.4, 17.396], [5.49, 2.377, 13.273], [7.424, 7.014, 16.296], [8.168, 1.331, 11.136]]}, "run_times": ["melt and quench of 2 cells with the learned potential PET-MAD, 64 runs (162 atoms): 2,665 to 5,609 s each on 4 vCPUs (AMD EPYC, Intel Xeon).", "r²SCAN relaxation, 119 runs (162 atoms): 107 to 829 s each on 16 vCPUs (AMD EPYC, Intel Xeon).", "HSE06 single point, 4 runs (162 atoms): 426 to 900 s each on 16 vCPUs (AMD EPYC, Intel Xeon)."]}